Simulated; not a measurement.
{"formula": "VPd4Au", "space_group": "Pmmm", "property": "plasma frequency and Fermi velocity", "method": {"name": "r²SCAN", "program": "The DFT code and BoltzTraP2 26.3.1", "known_error": "In our tests on 28 metals, its plasma frequencies missed the measured ones by 13% in the median and were mostly too high, most of all in the magnets Fe and FeSn, at 1.7 and 2.6 times the measured."}, "notes": ["BoltzTraP2 interpolated the bands from 3468 irreducible k-points. The sums over the Fermi surface are at 300 K, without spin–orbit coupling. The plasma frequency is Drude's, unscreened. All electrons are taken to have one mean free path λ, which isn't calculated. Correlations that make electrons heavier are left out.", "These are the figures of the magnetic order that is given, and can change much with that order.", "The remaining notes are on the crystal's structure and ground state.", "r²SCAN can give a metal moments that are too large, or that the real one lacks, and can choose the wrong order."], "values": {"plasma_frequency_eV": 3.29, "rms_fermi_velocity_1e5_m_per_s": 3.28, "resistivity_times_mean_free_path_1e-16_ohm_m2": 16.6, "lowest_plasma_frequency_eV": 2.78, "highest_plasma_frequency_eV": 4.1, "resistivity_times_mean_free_path_along_best_axis_1e-16_ohm_m2": 12.6, "resistivity_times_mean_free_path_along_worst_axis_1e-16_ohm_m2": 20.1}, "structure": {"cell": {"a": 2.788, "b": 3.911, "c": 8.299}, "sites": [["V", "1a", 0, 0, 0], ["Pd", "2q", 0, 0, 0.3215], ["Pd", "2t", 0.5, 0.5, 0.1584], ["Au", "1h", 0.5, 0.5, 0.5]], "relaxed_in": "r²SCAN", "starting_structure": "a calculated one from the Alexandria database"}, "ground_state": {"method": "r²SCAN", "program": "dft", "energy_above_hull_meV_per_atom": 15, "magnetic_order": "antiferromagnetic"}, "notes_on_the_results": {"notes": ["The plasma frequency is 4.10 eV along a, 2.82 along b and 2.78 along c, with a root mean square of 3.29. On their own k-mesh, these sums have 0.58 states per eV and atom at the Fermi level.", "The resistivity times λ is 12.6 × 10⁻¹⁶ Ω m² along a, 19.3 along b and 20.1 along c, with a harmonic mean of 16.6."]}, "run_times": {"this_property": ["r²SCAN single point with band energies, 21 runs (12 atoms, 768 k-points, spin-polarised): from 42 s (bands at 78 k-points) to 83 s (bands at 385 k-points) on 16 vCPUs (AMD EPYC), summing to 22 min.", "BoltzTraP2, band interpolation and Boltzmann transport, 4 runs (12 atoms, 18 bands): from 6 s (78 irreducible k-points) to 22 s (1,296 irreducible k-points) on 4 vCPUs (AMD EPYC), summing to 46 s.", "BoltzTraP2, band interpolation and Boltzmann transport (12 atoms, 18 bands, 3,468 irreducible k-points): 42 s on 32 vCPUs (AMD EPYC).", "Together these used 6.3 vCPU-hours."]}}